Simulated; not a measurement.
{"formula": "Zr3SnB", "space_group": "Cmcm", "property": "electric field gradients and quadrupole couplings", "method": {"name": "r²SCAN", "program": "dft", "known_error": "In our tests on 74 crystals, 83 quadrupole couplings of various elements lay typically 10% from the measured ones, and within 25% four times in five, though small ones can be far off."}, "notes": ["The gradients are for atoms at rest. Vzz is the tensor's principal value of largest size. A coupling is the size of eQVzz/h, for the isotope's tabulated quadrupole moment Q (Stone, IAEA, INDC(NDS)-0833, 2021). A site's number counts its element's sites in the structure's order.", "Spin–orbit coupling is left out, which can move the gradients at and beside Sn. In our tests it moved some heavy elements' by next to nothing, and Bi's in Bi₂Se₃ by over half."], "caution": "Some of these results are doubtful; see the notes after them.", "values": {"sites": {"Zr1": {"Vzz_1e21_V_per_m2": 15.2, "asymmetry": 0.96, "isotope": "91Zr", "quadrupole_coupling_size_MHz": 64.5, "highest_NQR_line_MHz": 17.2}, "Zr2": {"Vzz_1e21_V_per_m2": 7.56, "asymmetry": 0.26, "isotope": "91Zr", "quadrupole_coupling_size_MHz": 32.2, "highest_NQR_line_MHz": 9.53}, "Sn": {"Vzz_1e21_V_per_m2": 16.2, "asymmetry": 0.62}, "B": {"Vzz_1e21_V_per_m2": 0.25, "asymmetry": 0.11, "Vzz_axis": "at 76° to its shortest bond (to Zr)", "isotope": "11B", "quadrupole_coupling_size_MHz": 0.249, "highest_NQR_line_MHz": 0.125}}}, "structure": {"cell": {"a": 3.567, "b": 11.812, "c": 9.437}, "sites": [["Zr", "4c", 0, 0.0392, 0.25], ["Zr", "8f", 0, 0.3702, 0.0399], ["Sn", "4c", 0, 0.7513, 0.25], ["B", "4a", 0, 0, 0]], "relaxed_in": "r²SCAN", "starting_structure": "a calculated one from the Open Quantum Materials Database"}, "ground_state": {"method": "r²SCAN", "program": "dft", "energy_above_hull_meV_per_atom": 29, "magnetic_order": "none"}, "notes_on_the_results": {"notes": ["Among the atoms of B, Vzz lies along 2 different directions.", "By Löwdin's projections, B's p orbital along the axis of Vzz holds 0.93 electrons, and the two across it 0.93 each on average. These counts move charge from anions to cations, so they compare only between sites with like neighbours, and to about 0.03 electron. In our tests an imbalance of under 0.2 electron followed the gradient poorly.", "At Zr1, Zr2 and Sn, a coarser mesh of k-points may change the gradient by up to a quarter, or by 0.04 × 10²¹ V/m² where it is small.", "Where the asymmetry is near 1, Vzz's sign and axis say little."]}, "run_times": {"this_property": ["r²SCAN single point with electric field gradients, 2 runs (10 atoms): 11 s (960 k-points) and 22 s (2,304 k-points) on 16 vCPUs (AMD EPYC).", "r²SCAN single point (10 atoms, 450 k-points): 30 s on 4 vCPUs (AMD EPYC).", "Together these used 11 vCPU-minutes."]}}